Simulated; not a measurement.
{"formula": "Nb2O5", "space_group": "C2/c", "property": "core-level shift in X-ray photoemission", "of": {"line": "Nb 3d", "reference": "niobium, in space group 229"}, "method": {"name": "r²SCAN without spin–orbit coupling, with a core electron taken out of one atom in a supercell of 84 atoms, and the valence electrons relaxed (ΔSCF). Our own script subtracts the reference crystal's result", "program": "VASP 6.6.1, with our DFT code and pydefect 0.10.1 for a charged supercell's images", "known_error": "In our tests on 16 lines of oxides with a gap, 11 shifts were 0.4 to 1.5 eV above the measured ones, by 1.1 on average, and the others, which were Ti's and those of the narrow-gap Bi₂O₂Se, were up to 0.8 below them."}, "notes": ["The hole leaves the supercell charged. The screening part includes a correction of +0.37 eV for its periodic images, with the electrons' permittivity of 5.0 to 6.4 that our DFT code gives in r²SCAN.", "Counted from the valence band's top, as the known error's measurements of such crystals are too, a shift tells as much of that top as of the atom's charge. Counted from the Fermi level, as most spectra are, the line would lie higher by up to that top's real distance from the conduction band. The top is r²SCAN's, whose error differs between kinds of state, so a small shift between two crystals with unlike tops may be the functional's.", "A positive shift is a higher binding energy than the reference's. The initial-state part is from the level's depth in the ground state, and the screening part is positive where the hole is screened less well than in the reference. Satellites, vibrations and surfaces are left out.", "The level's depth is from the crystal's own cell, and the screening part from two runs of the supercell with the same settings, with the hole and without. There the hole's atom is a species of its own, and the others may have softer PAW files.", "The reference was calculated at its measured structure.", "The remaining notes are on the crystal's structure and ground state.", "In a wide-gap oxide of Ti, V, Nb, Ta, Mo or W, the gap in r²SCAN is typically 0 to 15% below the measured edge of absorption, by our tests."], "values": {"binding_energy_from_the_valence_band_top_eV": 204.62, "binding_energy_shift_eV": 2.32, "initial_state_part_eV": 0.64, "screening_part_eV": 1.67, "counted_from": "the valence band's top", "reference_counted_from": "the Fermi level"}, "structure": {"cell": {"a": 12.795, "b": 4.893, "c": 5.579, "beta": 104.56}, "sites": [["Nb", "8f", 0.1403, 0.2423, 0.251], ["O", "4e", 0, 0.1058, 0.25], ["O", "8f", 0.1099, 0.4453, 0.9733], ["O", "8f", 0.2055, 0.07, 0.6281]], "relaxed_in": "r²SCAN", "starting_structure": "a measured one from the Crystallography Open Database"}, "ground_state": {"method": "r²SCAN", "program": "our DFT code", "energy_above_hull_meV_per_atom": 0, "magnetic_order": "none"}, "run_times": {"this_property": ["Our DFT code, r²SCAN DFPT permittivity and Born charges with their ground state (14 atoms, 60 k-points, 60-point k-mesh for the density and further k-points of its own for the field's response): 9 s on 16 vCPUs (AMD EPYC).", "pydefect, image-charge correction: 2 s on 4 vCPUs (AMD EPYC).", "Its runs, timed or not, include those on its reference."]}}